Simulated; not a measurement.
{"formula": "La6GeBi2Te3", "space_group": "C2/m", "property": "plasma frequency and Fermi velocity", "method": {"name": "r²SCAN+rVV10", "program": "The DFT code and BoltzTraP2 26.3.1", "known_error": "In our tests on 28 metals, its plasma frequencies missed the measured ones by 13% in the median and were mostly too high, most of all in the magnets Fe and FeSn, at 1.7 and 2.6 times the measured."}, "notes": ["BoltzTraP2 interpolated the bands from 384 irreducible k-points. The sums over the Fermi surface are at 300 K, without spin–orbit coupling. The plasma frequency is Drude's, unscreened. All electrons are taken to have one mean free path λ, which isn't calculated. Correlations that make electrons heavier are left out."], "structure": {"cell": {"a": 20, "b": 4.583, "c": 9.207, "beta": 103.08}, "sites": [["La", "4i", 0.1572, 0, 0.0797], ["La", "4i", 0.1663, 0, 0.5824], ["La", "4i", 0.4993, 0, 0.2281], ["Ge", "2a", 0, 0, 0], ["Bi", "4i", 0.3335, 0, 0.6658], ["Te", "2c", 0, 0, 0.5], ["Te", "4i", 0.3302, 0, 0.165]], "relaxed_in": "r²SCAN+rVV10", "starting_structure": "a calculated one from the Alexandria database"}, "values": {"plasma_frequency_eV": 3.12, "rms_fermi_velocity_1e5_m_per_s": 5.89, "resistivity_times_mean_free_path_1e-16_ohm_m2": 30.6, "lowest_plasma_frequency_eV": 3.04, "highest_plasma_frequency_eV": 3.19, "resistivity_times_mean_free_path_along_best_axis_1e-16_ohm_m2": 28.9, "resistivity_times_mean_free_path_along_worst_axis_1e-16_ohm_m2": 32.1}, "ground_state": {"method": "r²SCAN+rVV10", "program": "dft", "energy_above_hull_meV_per_atom": 13, "magnetic_order": "none"}, "notes_on_the_results": {"notes": ["The plasma frequency is 3.19 eV along b, 3.14 normal to the bc plane and 3.04 along c, with a root mean square of 3.12. On their own k-mesh, these sums have 0.37 states per eV and atom at the Fermi level.", "The resistivity times λ is 28.9 × 10⁻¹⁶ Ω m² along b, 31.0 at 17° from the normal to the bc plane and 32.1 at 17° from c, with a harmonic mean of 30.6."]}, "run_times": {"this_property": ["r²SCAN+rVV10 single point with band energies, 5 runs (12 atoms, 135 k-points): from 20 s (bands at 58 k-points) to 48 s (bands at 320 k-points) on 16 vCPUs (AMD EPYC), summing to 3.0 min.", "BoltzTraP2, band interpolation and Boltzmann transport, 3 runs (12 atoms, 4 bands): from 3 s (58 irreducible k-points) to 4 s (162 irreducible k-points) on 4 vCPUs (AMD EPYC), summing to 10 s.", "Together these used 48 vCPU-minutes."]}}